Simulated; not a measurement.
{"film": "amorphous In–Zn oxide (In:Zn = 1:3)", "defect": "an oxygen vacancy", "method": "Plane-wave PAW DFT in VASP 6.6.1, with the potentials In_d, Ga_d_GW, Zn, O and H, at 450 eV, in a periodic amorphous cell of about 72 metal atoms, made self-consistent at the one k-point (¼, ¼, ¼). Each run begins with a rough one in PBEsol, which in a charged cell gives a BRMIX warning, as it starts from neutral atoms. Every run is a single point at a structure that r²SCAN relaxed in our DFT code, in a cell that a learned potential had quenched. A defect's structure is a minimum from a search about one site. It needn't be the lowest there, nor its charge the stable one. The cell has one defect for about 100 O, and a uniform background cancels any charge. Its O are matched to the perfect film's by the least movement, which also names any vacant site, and a distance from the defect is from the nearest of that site and its H. r²SCAN and LAK are meta-GGAs, and HSE06 is a screened hybrid. A quadrupole coupling, as NMR sees it, is C_Q = eQV_zz/h, where V_zz is the largest principal value in size of the electric field gradient at the nucleus, with the atoms at rest and no spin. η is that tensor's asymmetry, from 0 to 1, and near 1 the sign of C_Q means little. Q is 2.85783 for ²H, −25.58 for ¹⁷O, 772 for ¹¹⁵In, 107 for ⁷¹Ga and 122 for ⁶⁷Zn, in mb (Pyykkö, Mol. Phys. 116, 1328, 2018), the last good to 8%. The cores are frozen, so their polarisation is left out. The atoms described are any H, any hydroxyl's O, the nearest metal to any H on metal and, where electrons are trapped, the nearby metal or pair of metals whose spheres gain most s electrons in r²SCAN. Beside an H, those must also match the metals that hold the electrons in our DFT code. If that leaves no O or no metal, the most changed one is added, which is that within 4 Å whose 1s level the defect moves most, up or down. In, Ga and Zn count as bonded to O within 2.65, 2.35 and 2.5 Å, and to H within 2.45, 2.2 and 2.25, and H to O within 1.3.", "film's_making": "The film is modelled by 7 cubic, periodic and stoichiometric cells of 153 atoms, with no surface and no hydrogen of their own. A learned potential cooled each from a melt, at 30 K/ps from 1,900 to 700 K, at no pressure. Most compositions were cooled more slowly, but those like this one then tend to crystallise. 3 more of this film's cells were dropped for beginning to crystallise. r²SCAN relaxed the cells to zero pressure, though a cube keeps a shear stress of about 1 GPa, and aged them: it put a vacancy (neutral, and +2) or a proton at each O, or a hydride beside each metal atom, relaxed, undid that and relaxed again, and kept any form that was over 0.04 eV lower with no O–O or metal–metal bond. A wider search can still find lower ones. A sputtered or ALD film isn't made so, and its structure may differ.", "known_errors": "Against PySCF's r²SCAN with all electrons in 11 small molecules, the gradients at In, Ga and Zn were on average 10 to 12% too small with the usual potentials, and 2 to 4% with semicore ones, which free the next s and p shells. With either they were about 4% too small at O, and 3% too large at H. In four cells of amorphous InGaZnO₄, semicore potentials raised In's by 10%, Ga's by 9% and Zn's by 4%. No value here is corrected for that. In five defects' cells with the usual potentials, a cutoff of 600 eV or four k-points moved an element's in r²SCAN by under 1% on average. No larger cell was tried, and no second code has repeated a film.", "lab_check": "Against seven measured couplings of Zn, Ga and O in crystalline oxides and hydroxides, r²SCAN's median miss was 20%, which misses our bar of 15%, LAK's 20% and HSE06's 18%. r²SCAN's were 20 to 26% too small at three Ga, 43% at the one Zn, and up to 17% too large at three O. With semicore potentials, which we tried afterwards, its median miss was 18%. We found none at In or H, or in a film.", "series": "Quadrupole couplings: oxygen vacancies in amorphous In–Zn oxide (In:Zn = 1:3)", "cell": {"name": "cell 1, site 94", "atoms_with_no_defect": "In18 Zn54 O81", "side_Å": 12.35, "film's_density_g/cm³": 6.03}, "charge": "0", "metals_about_the_vacant_site_in_the_perfect_film": "In2Zn", "atoms_within_4_Å_of_the_defect_or_described_below,_by_their_numbers_in_this_cell,_xyz_in_Å": "the vacant site: 0.00 0.00 0.00; Zn 62: 0.88 0.21 -1.34; In 11: -0.82 1.46 0.90; In 7: 0.28 -1.36 1.81; Zn 46: -0.85 -2.23 -1.18; O 129: -1.56 -0.51 2.14; O 123: 0.01 -1.09 -2.48; O 135: 0.83 1.40 2.35; O 116: 2.25 -0.92 1.53; O 127: -0.15 -2.96 0.52; Zn 48: 2.46 1.13 1.42; O 94: 1.20 2.08 -1.91; O 113: -2.57 -1.65 -0.47; O 145: -2.87 1.34 0.25; O 90: 2.77 -0.73 -1.64; Zn 35: -3.12 0.04 -1.30; O 151: -0.81 3.42 -0.41; Zn 28: 3.29 -1.70 0.04; Zn 31: -3.03 -1.68 1.48; Zn 71: 2.13 3.17 -0.54; O 143: 3.57 1.79 -0.02", "about_this_form": ["In r²SCAN this form's highest filled level lies over the conduction edge or within 0.3 eV of it, so in a larger cell the band may take its electrons."], "nuclei": [{"nucleus": "¹⁷O of atom 129", "is": "the most changed O within 4 Å", "neighbours_(and_how_many_O_each_metal_has)": "Zn at 1.99 Å (4 O), In at 2.06 Å (4 O), In at 2.18 Å (5 O), In at 2.44 Å (5 O)", "from_the_defect_Å": 2.7, "in_the_perfect_film": "Zn at 1.98 Å (4 O), In at 2.10 Å (5 O), In at 2.13 Å (5 O), In at 2.40 Å (6 O)", "moved_from_there_Å": 0.1, "in_the_perfect_film_in_r²SCAN": {"C_Q_MHz": -0.96, "η": 0.19}, "C_Q_MHz": {"r²SCAN": -1.83, "LAK": -1.63, "HSE06": -1.81}, "η": {"r²SCAN": 0.47, "LAK": 0.47, "HSE06": 0.56}}, {"nucleus": "¹¹⁵In of atom 11", "is": "a metal with a share of the trapped electrons", "neighbours": "O at 2.16, 2.20, 2.27, 2.36 and 2.44 Å; nearest metal Zn at 3.07 Å", "from_the_defect_Å": 1.9, "in_the_perfect_film": "O at 2.09, 2.13, 2.16, 2.18, 2.32 and 2.40 Å; nearest metal Zn at 3.11 Å", "moved_from_there_Å": 0.22, "s_electrons_gained_in_r²SCAN": 0.1, "in_the_perfect_film_in_r²SCAN": {"C_Q_MHz": 285, "η": 0.32}, "C_Q_MHz": {"r²SCAN": 208, "LAK": 215, "HSE06": 224}, "η": {"r²SCAN": 0.61, "LAK": 0.51, "HSE06": 0.56}}], "other_atoms_within_4_Å": {"columns": "the atom (and its neighbours), its distance from the defect in Å, C_Q in MHz in the perfect film in r²SCAN, the same here in r²SCAN, LAK and HSE06, and η here in r²SCAN", "rows": ["Zn 62 (3 O, was 4 O) 1.61 17.3 -21.6 -21.3 -21.9 0.25", "In 7 (4 O, was 5 O) 2.28 179 321 315 332 0.72", "Zn 46 (4 O) 2.66 -20.3 18.9 19.2 19.3 0.71", "O 123 (Zn4) 2.71 2.10 3.13 2.87 3.19 0.60", "O 135 (In2Zn2) 2.86 1.25 1.15 1.16 1.12 0.89", "O 116 (In2Zn2) 2.87 -1.40 -2.35 -2.15 -2.51 0.52", "O 127 (InZn3) 3.01 -1.82 -2.11 -1.97 -2.27 0.99", "Zn 48 (4 O) 3.06 -24.8 -27.2 -27.6 -28.4 0.48", "O 94 (Zn4) 3.07 3.02 2.72 2.65 2.79 0.39", "O 113 (Zn4) 3.09 1.59 1.60 1.56 1.62 0.52", "O 145 (In2Zn2) 3.18 1.66 -1.15 1.11 1.20 0.99", "O 90 (Zn4) 3.30 -2.33 -2.71 -2.64 -2.77 0.49", "Zn 35 (4 O) 3.38 45.5 45.8 46.8 46.1 0.29", "O 151 (In2Zn2) 3.54 3.31 3.17 3.10 3.28 0.53", "Zn 28 (4 O) 3.70 -15.0 -14.0 14.2 -14.4 0.99", "Zn 31 (4 O) 3.77 9.7 10.0 10.1 10.2 0.77", "Zn 71 (4 O) 3.86 -20.6 -20.4 -20.9 -21.4 0.65", "O 143 (InZn3) 4.00 3.15 3.09 2.95 3.20 0.55"]}, "run_times": ["r²SCAN ground state, with core levels and field gradients, in VASP, 2 runs (152 to 153 atoms): 309 to 464 s each on 16 vCPUs (AMD EPYC).", "LAK ground state, with core levels and field gradients, in VASP (152 atoms): 747 s on 16 vCPUs (AMD EPYC).", "HSE06 ground state, with core levels and field gradients, in VASP (152 atoms): 2,242 s on 16 vCPUs (AMD EPYC)."]}